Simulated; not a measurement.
{"formula": "La2GeTe", "space_group": "R3m", "property": "band gap", "method": {"name": "HSE06, without phonons or spin–orbit coupling, but for the values that name the coupling", "program": "dft", "known_error": "In our tests on 27 semiconductors to which it gave under 1 eV, HSE06 missed the measured gap by 0.2 eV on average."}, "notes": ["The change that spin–orbit coupling makes to the gap is from HSE06 made self-consistent with it.", "Coordinates of k are in the reciprocal axes of the conventional cell."], "values": {"band_gap_eV": 0.26, "gap_type": "direct", "valence_top_at": "zone-boundary point k = (0, 0.5, 1)", "conduction_bottom_at": "zone-boundary point k = (0, 0.5, 1)", "least_direct_gap_eV": 0.26, "band_gap_with_spin_orbit_eV": 0.22, "gap_type_with_spin_orbit": "indirect, but nearly direct", "least_direct_gap_with_spin_orbit_eV": 0.25}, "structure": {"cell": {"a": 4.426, "c": 23.255}, "sites": [["La", "3a", 0, 0, 0], ["La", "3a", 0, 0, 0.1876], ["Ge", "3a", 0, 0, 0.593], ["Te", "3a", 0, 0, 0.7618]], "relaxed_in": "r²SCAN+rVV10", "starting_structure": "a calculated one from the Alexandria database"}, "ground_state": {"method": "r²SCAN+rVV10", "program": "dft", "energy_above_hull_meV_per_atom": 70, "band_gap_eV": 0.15, "band_gap_with_spin_orbit_eV": 0.14, "magnetic_order": "none"}, "notes_on_the_results": {"notes": ["The coupling changes the ground state's gap by at most a third, and on average narrows its direct gaps by under a third of the least one, so the bands are taken not to be inverted by it.", "The remaining notes are on the crystal's structure and ground state.", "The crystal lies 70 meV per atom above another structure of this formula, one from Alexandria in space group R-3m."]}, "run_times": {"this_property": ["HSE06 single point with band energies, 2 runs (4 atoms, 108 k-points): 23 s (bands at 2 k-points) and 30 s (bands at 5 k-points) on 16 vCPUs (Intel Xeon).", "HSE06+SOC single point (4 atoms, 108 k-points): 80 s on 16 vCPUs (Intel Xeon).", "HSE06+SOC single point with band energies (4 atoms, 108 k-points, bands at 5 k-points): 3.0 min on 16 vCPUs (Intel Xeon).", "Together these used 83 vCPU-minutes."]}}